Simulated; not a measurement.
{"formula": "Hf3Co2In3", "space_group": "P-62m", "property": "orbital make-up of the electronic states", "method": {"name": "r²SCAN, with Löwdin's projections of the states", "program": "our DFT code", "known_error": "In our tests on 61 crystals, our DFT code and VASP agreed within 0.05 eV on a centre and 1 point on a share nine times in ten, but another choice of orbitals often changes a share by 10 to 60% of itself, and typically moves a centre by 0.1 eV, or by 0.3 for an early metal's d and 0.7 for a metal's p."}, "notes": ["Our DFT code projects the states on free atoms' orbitals, made orthogonal by Löwdin's method, and our own script averages over energy, so counts and shares are approximate.", "A shell's centre is the mean energy of the middle 80% of its filled states, over all its element's atoms, and its marks are the means around their 10% and 90% points. Its count includes its share of the bonds, so a formally empty shell has one too.", "Energies are from the Fermi level, and states are counted down to −12 eV, or −17 for Hf 5d, In 5s and In 5p. A shell may have gaps between its marks, so its centre is a mean and needn't be a level. Weight in a distant band can pull a mark far out, and the centre too.", "Densities of states are of both spins, and are converged to about 5%, except beside narrow peaks and in dips. Those at the Fermi level are averaged over about 0.1 eV, so beside a steep edge they take in its tail.", "The rest of the states lies in shells that aren't named, such as most elements' outer s, or in no orbital, as between the atoms. Most metals' empty p shells aren't projected on, so their neighbours' counts and shares take in part of that weight.", "These states are calculated without spin–orbit coupling, which would split Hf 5d and In 5p.", "The remaining notes are on the crystal's structure and ground state.", "r²SCAN puts the magnetic metals Cr, Fe and Co too low in energy beside many of their compounds, so one that has been made can seem unstable, most of all where that element is among its competing phases.", "r²SCAN can give a metal moments that are too large, or that the real one lacks, and can choose the wrong order."], "values": {"filled_shells": {"Hf 5d": {"electrons_per_atom": 3.1, "centre_eV": -2.24, "lower_mark_eV": -5.2, "upper_mark_eV": -0.5}, "Co 3d": {"electrons_per_atom": 7.8, "centre_eV": -2.06, "lower_mark_eV": -3.3, "upper_mark_eV": -1.0}, "In 5s": {"electrons_per_atom": 1.0, "centre_eV": -6.34, "lower_mark_eV": -8.9, "upper_mark_eV": -2.6}, "In 5p": {"electrons_per_atom": 2.3, "centre_eV": -3.13, "lower_mark_eV": -7.0, "upper_mark_eV": -0.6}}, "states_at_the_fermi_level_per_eV_per_atom": 0.47, "mean_states_per_eV_per_atom_in_ranges_from_the_fermi_level": {"−1.5 to 0 eV": 0.88, "−0.3 to 0 eV": 0.53, "0 to 0.3 eV": 0.34, "0 to 1.5 eV": 0.49}, "shares_at_the_fermi_level_percent": {"Hf 5d": 46, "Co 3d": 22, "In 5p": 20, "In 5s": 2, "the rest": 10}, "states_at_the_fermi_level_per_eV_per_atom_of_its_element": {"Hf 5d": 0.58, "Co 3d": 0.4, "In 5s": 0.021, "In 5p": 0.25}}, "structure": {"cell": {"a": 7.269, "c": 3.244}, "sites": [["Hf", "3f", 0.4238, 0, 0], ["Co", "2d", "1/3", "2/3", 0.5], ["In", "3g", 0.765, 0, 0.5]], "relaxed_in": "r²SCAN", "starting_structure": "a calculated one from the Alexandria database"}, "ground_state": {"method": "r²SCAN", "program": "our DFT code", "energy_above_hull_meV_per_atom": 10, "magnetic_order": "antiferromagnetic"}, "notes_on_the_results": {"notes": ["Within 1.5 eV of the Fermi level the density of states, per eV and atom and averaged over about 0.1 eV, is highest (1.49) at −1.35 eV. Within 1.5 eV of the Fermi level it is lowest (0.28) at +0.35 eV."]}, "run_times": {"this_property": ["Our DFT code, r²SCAN single point with density of states (8 atoms, 396 k-points, 2,420-point k-mesh for the density of states, spin-polarised): 71 s on 16 vCPUs (AMD EPYC)."]}}